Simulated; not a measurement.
{"step": "MoOCl* → MoCl* + O*", "face": "β-Mo₂N(001)", "about": "Part of a network of reactions for the thermal atomic layer deposition of Mo2N on itself. The slab was cut from the crystal at rev-vdW-DF2's lattice (a = 4.244, c = 7.987 Å), and is 10.3 Å thick, with its lowest 67% of atoms held and Mo and N outermost. In rev-vdW-DF2 it had the lowest surface energy of 12 endings with the film's own formula, of 8 low-index faces that aren't polar, each in its smallest cell. In rev-vdW-DF2's tests of this slab with Cl, CO and an adatom, a finer k-mesh than the energies' moved an energy of adsorption by up to 0.03 eV (1.3%), a wider cell (where the site was the same) by 0.01 eV (0.4%), and more held layers by 0.01 eV (0.6%), where the percentages are of those energies' mean size. In rev-vdW-DF2 3.5% of the bulk crystal's phonon modes are imaginary, down to 125i cm⁻¹, so it may distort, though this slab didn't. By that functional's static energies this ending would take up more N wherever the film is stable, so a lone fragment here binds to a face that would probably be partly covered. Vibrations are taken on a rigid slab, so by the reduced mass the stretch of a bond to one of its N, other than H's, can be a quarter or more too low. The film is taken to be this form of the crystal, though it may grow in another, or be amorphous.", "method": "Plane-wave PAW DFT in our DFT code. rev-vdW-DF2 made the structures and vibrations, from starts that learned potentials proposed, and r²SCAN+rVV10, optB88-vdW and RPBE are single points on those structures. optB88-vdW is close kin to rev-vdW-DF2, so their agreement shows little, and RPBE has no dispersion, so it binds large fragments too weakly. A star marks what is adsorbed. Each fragment is alone in its cell on a clean face, where a film that grows is crowded and rough. Energies are electronic, with no zero-point energy unless they say so. The slab is Mo72N36, with its lowest 72 atoms held, in a cell of 1.08 nm² by 27.5 Å, with a dipole correction. Its k-mesh is 2×2 shifted for structures and 3×3 shifted for energies, which are extrapolated from a Gaussian smearing of 0.2 eV. Each energy had a search for lower electronic states. rev-vdW-DF2's also tested for a magnet, and the other methods have spin only where it found one. Wavenumbers are with the slab held still, so by the reduced mass the stretch of a bond to one of its atoms is too low, by up to about half where that atom is much the lighter. Reactants and products are each at their lowest found, and apart, from runs that aren't among those timed here. Atoms count as bonded within 1.22 times the sum of their covalent radii plus 0.1 Å, and hollows of different stacking aren't told apart.", "search": "The learned potential PET-MAD began 18 scans and 40 guesses with the bonds half made, and refined the lowest, which it also tried at 24 other places. Another learned potential climbed from 32 copies of the lowest tops. DFT tried 3 of the lowest paths, and a lower one may exist. Moves between sites and conformers are taken to be faster than the step. One calculator jumped between all these structures, which is the likely cause of any warning on its trajectory's energy.", "known_errors": ["Against 15 barriers of small molecules on Ru, Rh, Ir and NiAl, derived from measurements (three are those of functionals that match molecular beams, one of them RPBE), the mean absolute error was 0.41 eV (46% of the mean size) in rev-vdW-DF2, 0.50 (55%) in r²SCAN+rVV10, 0.35 (39%) in optB88-vdW and 0.16 (18%) in RPBE. On average rev-vdW-DF2 put the 7 from the gas 0.56 eV (77%) too low, the 5 splittings on the surface 0.29 eV (31%) too low and the 3 recombinations 0.28 eV (22%) too high. In rev-vdW-DF2, 29 differences between them of over 0.2 eV (0.87 on average) were 58% off, and 86% had the right sign. So rev-vdW-DF2 missed our pass mark (0.2 eV and 25%, with differences under 50% off and 85% right in sign). RPBE met it. Trends between faces are barely tested. No measured case had a halogen, a precursor or a large ligand, or was on Mo or a silicide.", "In all 26 whole reactions that were checked against tabulated enthalpies (of metal halides, carbonyls and RuO₄), all four methods put the way from the gaseous precursor to the film too far uphill, by a mean 1.6 to 1.9 eV a molecule (47% to 57% of the mean size). Their spread doesn't show this error, and how it's shared among the steps is unknown.", "A random 162 steps were searched again on PET-MAD alone, about three times as hard and from another seed. In rev-vdW-DF2 its top was over 0.1 eV lower (about 14% of a typical barrier) in 24, and that much higher in 11. Only 10 of the lower ones were converged saddles that lead to the products, and those were at most 0.5 eV lower.", "As a test of the program alone, VASP made r²SCAN+rVV10 single points on the same structures for 1099 steps of smaller fragments without spin. Its barriers differed from our DFT code's by a mean 0.004 eV (0.6% of their mean size), and by at most 0.03."], "outcome": "The top is a saddle that was converged on DFT's forces, with a negative curvature along its mode. DFT relaxations from its two sides gave the structures before and after it. Those could stop at 0.05 eV/Å, so either may be a shelf and no true minimum.", "top_above_the_reactants_eV": {"rev-vdW-DF2": 1.77, "r²SCAN+rVV10": 1.77, "optB88-vdW": 1.72, "RPBE": 1.76, "range": "0.05 eV, 3% of their mean size (0.05 eV without RPBE)"}, "reaction_energy_eV": {"rev-vdW-DF2": 1.27, "r²SCAN+rVV10": 1.38, "optB88-vdW": 1.24, "RPBE": 1.16, "range": "0.22 eV, 17% of their mean size (0.14 eV without RPBE)", "signs": "agree"}, "rates": {"about": "By transition-state theory, at kT/h over the highest in free energy of the top and the two sides, with no tunnelling, diffusion or count of equivalent paths. Where two fragments meet, a constant is per site, and is to be multiplied by both coverages. The adsorbate's atoms vibrate harmonically on a rigid slab, with imaginary modes and those under 50 cm⁻¹ raised to that, which understates the entropy of what is loosely bound.", "°C": [200, 300, 400], "forward": {"rev-vdW-DF2_zero_point_change_to_the_top_eV": -0.03, "rev-vdW-DF2_prefactor_over_the_top_at_300_°C_per_s": "1.1e+13", "log10_rate_constant_per_s": {"rev-vdW-DF2": [-5.5, -2.2, 0.1], "r²SCAN+rVV10": [-5.6, -2.3, 0.0], "optB88-vdW": [-5.0, -1.8, 0.4], "RPBE": [-5.4, -2.2, 0.1], "range": [0.6, 0.5, 0.4], "range_without_RPBE": [0.6, 0.5, 0.4]}}, "backward": {"rev-vdW-DF2_zero_point_change_to_the_top_eV": 0.01, "rev-vdW-DF2_prefactor_over_the_top_at_300_°C_per_s": "1.4e+12", "log10_rate_constant_per_s": {"rev-vdW-DF2": [6.8, 7.7, 8.4], "r²SCAN+rVV10": [7.9, 8.6, 9.2], "optB88-vdW": [6.9, 7.8, 8.5], "RPBE": [5.8, 6.9, 7.7], "range": [2.1, 1.7, 1.5], "range_without_RPBE": [1.1, 0.9, 0.8]}}}, "in_rev-vdW-DF2": {"apart": {"MoOCl*": "Mo to 4 Mo; Cl to 1 Mo; O to 1 Mo", "MoCl*": "Mo to 5 Mo", "O*": "O to 3 Mo"}, "along_the_path": {"before": {"eV_against_the_top_on_the_structures_mesh": -1.58, "parting_Mo1–O3_Å": 1.82, "bonded": "Mo to 4 Mo; Cl to 1 Mo; O to 1 Mo"}, "top": {"eV_against_the_top_on_the_structures_mesh": 0.0, "parting_Mo1–O3_Å": 2.82, "bonded": "Mo to 5 Mo; Cl to 1 Mo; O to 1 Mo"}, "after": {"eV_against_the_top_on_the_structures_mesh": 0.0, "parting_Mo1–O3_Å": 3.02, "bonded": "Mo to 5 Mo; Cl to 1 Mo; O to 1 Mo"}}, "at_the_top": {"bonds_to_the_slab_Å": {"Mo1–Mo(s)": [2.42, 2.53, 2.53, 2.59, 3.01], "Cl2–Mo(s)": [2.52], "O3–Mo(s)": [1.72]}, "own_bonds_Å": {"Mo1–Cl2": 2.44}, "bader_charge_e": -1.08, "bader_charges_e": {"Mo1": 0.34, "Cl2": -0.58, "O3": -0.84}, "work_function_eV": {"clean": 4.15, "with_it": 4.61}, "d_band_centre_of_the_bonded_atoms_when_clean_eV": -0.33, "largest_move_of_a_slab_atom_Å": 0.53, "wavenumbers_cm-1": "60i 92 114 125 169 179 189 294 827", "structure_Å": "Mo1 0.00 0.00 1.04; Cl2 -1.44 1.52 2.30; O3 1.97 -1.84 1.86; Mo(s) 0.06 0.07 -1.97; Mo(s) 1.57 1.49 -0.27; Mo(s) -1.39 -1.48 -0.28; Mo(s) 1.84 -1.60 0.16; Mo(s) -1.49 1.62 -0.22"}}, "run_times": ["a search for a fragment's poses with the learned potential PET-MAD (111 atoms): 930 s on 16 vCPUs (AMD EPYC).", "a search for a step's saddles with the learned potential PET-MAD (111 atoms): 1,539 s on 16 vCPUs (Intel Xeon).", "rev-vdW-DF2 search for a saddle and its ends in our DFT code, with the learned potential PET-MAD choosing the steps, 2 runs (111 atoms): 220 to 1,412 s each on 16 vCPUs (AMD EPYC, Intel Xeon).", "rev-vdW-DF2 relaxation of a slab in our DFT code (108 atoms): 56 s on 16 vCPUs (AMD EPYC).", "rev-vdW-DF2 single point on a slab in our DFT code, with a search for lower electronic states, 3 runs (108 to 111 atoms): 31 to 1,487 s each on 16 vCPUs (AMD EPYC, Intel Xeon).", "r²SCAN+rVV10 single point on a slab in our DFT code, with a search for lower electronic states, 2 runs (108 to 111 atoms): 227 to 316 s each on 16 vCPUs (AMD EPYC).", "optB88-vdW single point on a slab in our DFT code, with a search for lower electronic states, 2 runs (108 to 111 atoms): 91 to 95 s each on 16 vCPUs (AMD EPYC, Intel Xeon).", "RPBE single point on a slab in our DFT code, with a search for lower electronic states, 2 runs (108 to 111 atoms): 122 to 265 s each on 16 vCPUs (Intel Xeon).", "searches for saddles and their ends with a learned potential, and not DFT (111 atoms): 32 s on one shared H100.", "rev-vdW-DF2 force constants of an adsorbate by finite differences in our DFT code (111 atoms): 539 s on 16 vCPUs (Intel Xeon)."]}